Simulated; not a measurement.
{"formula": "CsKBiO3", "space_group": "C2/c", "property": "Bader charges", "method": {"name": "r²SCAN, with Bader's analysis of the density", "program": "our DFT code", "known_error": "In our tests on over 100 crystals, our DFT code's and VASP's mean charges of an element differed by 0.01 e in the median, and by about 0.3 e at most, in perchlorates, where our DFT code's match a calculation with all the electrons."}, "notes": ["A Bader charge is not an oxidation state: in a salt it's usually smaller, and in an alloy it also counts how the atoms share the space.", "Our own script averages the atoms' charges, and gives any maximum of the density on a bond between two like atoms of a non-metal or metalloid to those atoms.", "Electrons between the atoms, as in an electride, count as an atom's unless the density has a maximum there.", "The values leave out spin–orbit coupling."], "caution": "The crystal's structure or ground state is in some doubt; see the notes after the results.", "structure": {"cell": {"a": 6.534, "b": 12.763, "c": 6.364, "beta": 97.48}, "sites": [["Cs", "4e", 0, 0.2536, 0.25], ["K", "4e", 0, 0.5805, 0.25], ["Bi", "4e", 0, 0.9442, 0.25], ["O", "4e", 0, 0.7827, 0.25], ["O", "8f", 0.2057, 0.0264, 0.4978]], "relaxed_in": "r²SCAN", "starting_structure": "a calculated one from the Alexandria database"}, "values": {"mean_charges_e": {"Cs": 0.84, "K": 0.83, "Bi": 2.04, "O": -1.24}, "mean_basin_volumes_Å3": {"Cs": 37.3, "K": 19.9, "Bi": 18.7, "O": 18.6}}, "ground_state": {"method": "r²SCAN", "program": "our DFT code", "energy_above_hull_meV_per_atom": 69, "magnetic_order": "none"}, "notes_on_the_results": {"notes": ["The remaining notes are on the crystal's structure and ground state.", "The ground state's bands, in r²SCAN, touch or overlap only slightly, and that functional can close a real gap."]}, "run_times": {"this_property": ["Our DFT code, r²SCAN single point with Bader charges (12 atoms, 360 k-points): 10 s on 16 vCPUs (Intel Xeon)."]}}